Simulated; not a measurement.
{"material": "amorphous SrTiO₃", "defect": "interstitial O", "method": "These results are calculated by density functional theory, in the hybrid HSE06 unless a key names another functional. The film is modelled by 6 periodic cells, with no surface, which were chosen from 8 for a low energy and a wide gap. First the learned potential PET-MAD-S 1.6 quenched them from the melt at about 60 K/ps, with springs to keep hot anions from pairing. r²SCAN then aged each by keeping whichever of over 100 local disturbances lowered it, and r²SCAN+rVV10 relaxed it to zero stress. Plain r²SCAN then relaxed its atoms once more. Each site is a random hollow of a cell. The film only relaxes about the defect, and isn't melted or annealed with it. The search can move the defect by a bond or more, and to another place at each charge. Our plane-wave PAW DFT code relaxed each charge at fixed volume and spin, first in r²SCAN (500 eV) from distorted starts and from the neighbouring charges' structures, and then in HSE06 (450 eV) from the best of those, at Γ. Spin–orbit coupling and zero-point motion are left out. Charged cells have Kumagai and Oba's correction, and vertical levels that of Gake et al., both in our own code, with the film's dielectric constants from perturbation theory in r²SCAN, at Γ in one to three of its cells.", "known_error": "In our tests, mostly on vacancies, H and main-group guests in oxides and nitrides, a site's thermodynamic level in HSE06 moved by 0.05 eV in VASP at the same structures (root mean square), by 0.2 in a cell four times as large, and by 0.2 with 60% more starts, which moved a mean of six sites by 0.1. Most hardly moved, and a few by 1 eV or more. Those starts moved HSE06's vertical levels by 0.4 eV, and formation energies in both HSE06 and r²SCAN by 0.2, apart from two sites in Si₃N₄. Where we compared them, HSE06's gaps of such cells lay from about 1.5 eV under measured ones (SiO₂ and AlN) to about 1 over (Nb₂O₅), so whether a level near an edge is in a real film's gap isn't settled.", "check_against_measurements": "In HSE06, eleven vertical levels in amorphous oxides were 0.9 eV from measured absorption, photoemission and detrapping energies (root mean square), which misses our bar of 0.6, though an absorption also has the attraction that these leave out. The error in a change was 1.2 eV, against 2.1 for predicting none. HSE06's thermodynamic levels in two silicate glasses failed against redox potentials in melts: under 80% of pairs were in order, and changes were worse than predicting none. A melt compensates each charge and these cells don't, and the errors follow the defect's charge, by about 1 eV for each unit.", "definitions": "A level is the Fermi level at which two relaxed charges are equal in energy, whatever barrier lies between them. A vertical level keeps the atoms of its first charge, and has no attraction between electron and hole. Each method's edges are its own highest filled and lowest empty levels of the same cell with nothing added. They can be tail states, and they and the film's own traps can lie on the miscoordinated atoms that a fast quench leaves. U is the level at which a charge gains an electron less that at which it loses one. It is given only at sites where every carrier is on or beside the defect, so its mean needn't be the difference of the mean levels. A carrier counts as spread if under about half of it lies in a sphere of 15 atoms' volume. So small a cell can't hold a shallow, hydrogen-like state. A state with no unpaired electron is spin-restricted. Each method has its own state of each charge, which is the lowest that it found, except that one with a spread carrier has to be 0.7 eV lower to count, and one with a carrier trapped elsewhere 0.5 eV. Charges that weren't tried can be lower, as the film itself can trap further carriers. A bond is any contact within 0.45 Å of the covalent radii's sum that no third atom bridges at over 80°. Formation energies have the Fermi level at the method's own valence edge, and exchange atoms with O₂ molecules. They leave out what the glass itself gained, where undoing the defect shows a gain. An atom's spin or share is that in its Voronoi cell.", "charges_tried": ["+1", "0", "−1", "−2"], "site": "4 of 6", "place_angstrom": [8.82, 8.69, 2.54], "the_host_cells_atoms_by_number_of_bonds_in_r2scan": {"O": {"2": 1, "3": 5, "4": 33, "5": 22, "6": 2}, "Sr": {"6": 5, "7": 6, "8": 7, "9": 2, "11": 1}, "Ti": {"5": 8, "6": 13}}, "structure_before_relaxing_made_from_the_r2scan_host": {"lattice_angstrom": [[11.623, 0.086, 0.203], [0.08, 11.155, -0.234], [0.199, -0.234, 11.164]], "positions_angstrom": {"O1": [11.11, 8.14, 3.81], "O2": [3.4, 0.65, 3.55], "O3": [3.21, 3.46, 8.65], "O4": [3.97, 2.57, 1.75], "O5": [3.68, 6.94, 3.27], "O6": [11.49, 10.85, 5.06], "O7": [1.55, 6.43, 5.13], "O8": [6.95, 2.61, 6.33], "O9": [7.47, 6.14, 0.04], "O10": [7.49, 2.05, 10.64], "O11": [10.13, 10.28, 2.56], "O12": [7.24, 10.14, 2.81], "O13": [3.81, 10.5, 0.5], "O14": [6.5, 9.75, 10.36], "O15": [1.1, 6.54, 2.18], "O16": [7.29, 4.49, 8.95], "O17": [10.37, 5.46, 4.07], "O18": [10.84, 2.61, 5.48], "O19": [9.62, 5.87, 9.47], "O20": [6.92, 5.01, 4.86], "O21": [10.44, 7.16, 7.26], "O22": [8.85, 0.82, 4.83], "O23": [1.67, 3.46, 6.58], "O24": [8.97, 4.5, 6.59], "O25": [1.11, 10.82, 2.01], "O26": [4.11, 9.79, 8.97], "O27": [4.5, 1.27, 10.24], "O28": [3.69, 7.41, 7.59], "O29": [6.47, 0.23, 7.85], "O30": [5.44, 8.29, 1.17], "O31": [1.37, 2.44, 2.83], "O32": [5.07, 9.1, 5.41], "O33": [5.28, 3.84, 10.75], "O34": [1.53, -1.08, 10.09], "O35": [9.07, 6.86, 1.97], "O36": [2.56, 4.17, 11.43], "O37": [2.23, 0.94, 8.79], "O38": [6.06, 7.23, 9.67], "O39": [6.73, 4.07, 1.74], "O40": [2.04, 1.56, 0.28], "O41": [11.88, 12.34, 7.32], "O42": [1.95, 9.81, 7.21], "O43": [1.0, 7.49, 8.68], "O44": [10.41, 7.88, -0.2], "O45": [7.34, 1.69, 2.69], "O46": [6.11, 0.27, 5.12], "O47": [1.86, 9.1, 3.93], "O48": [3.98, 2.0, 6.27], "O49": [5.12, 4.59, 7.12], "O50": [0.36, 3.55, 9.21], "O51": [10.92, 9.75, 8.68], "O52": [8.57, 8.22, 9.12], "O53": [8.54, 11.24, 0.61], "O54": [9.89, 2.08, 2.1], "O55": [6.88, 7.75, 4.09], "O56": [3.34, 7.62, 10.31], "O57": [10.95, 5.43, 1.13], "O58": [10.36, 1.29, 10.52], "O59": [9.04, 1.12, 7.44], "O60": [7.16, 6.52, 7.28], "O61": [9.22, 3.81, 11.27], "O62": [7.91, 9.56, 5.97], "O63": [3.8, 4.24, 4.76], "Sr64": [2.61, 4.55, 2.73], "Sr65": [7.93, 8.8, 0.78], "Sr66": [4.36, 5.59, 9.25], "Sr67": [5.87, 0.79, 0.88], "Sr68": [6.24, 6.29, 2.4], "Sr69": [6.28, 8.84, 7.84], "Sr70": [0.44, 8.44, 6.09], "Sr71": [8.75, 7.08, 5.44], "Sr72": [4.78, 6.62, 5.5], "Sr73": [5.73, 2.47, 8.61], "Sr74": [0.3, 2.85, 11.68], "Sr75": [4.07, -0.26, 6.91], "Sr76": [9.58, 3.28, 8.81], "Sr77": [4.07, 9.48, 2.87], "Sr78": [11.09, 10.5, 0.31], "Sr79": [11.42, 5.0, 6.3], "Sr80": [5.34, 2.36, 4.06], "Sr81": [8.9, 3.42, 4.0], "Sr82": [13.21, 1.59, 5.3], "Sr83": [8.6, 10.82, 9.1], "Sr84": [1.09, 6.52, -0.32], "Ti85": [5.09, 8.64, 10.75], "Ti86": [7.66, 6.33, 9.13], "Ti87": [6.98, 4.16, 0.04], "Ti88": [10.41, 7.78, 8.99], "Ti89": [8.44, 0.3, 2.99], "Ti90": [7.17, 4.59, 6.58], "Ti91": [0.86, 10.81, 8.22], "Ti92": [10.32, 1.08, 6.12], "Ti93": [1.6, 2.68, 8.3], "Ti94": [11.67, 9.97, 3.46], "Ti95": [2.65, 8.35, 8.69], "Ti96": [6.72, 9.48, 4.64], "Ti97": [7.35, 0.8, 6.34], "Ti98": [3.55, 3.05, 0.04], "Ti99": [3.61, 3.7, 6.47], "Ti100": [8.92, 1.93, 0.59], "Ti101": [10.75, 6.55, 2.76], "Ti102": [1.93, 7.31, 3.64], "Ti103": [9.43, 5.97, 0.23], "Ti104": [2.33, 1.12, 2.14], "Ti105": [3.28, 11.07, 10.12], "O106": [8.82, 8.69, 2.54]}}, "gap_in_hse06_ev": 4.8, "gap_in_r2scan_ev": 3.43, "levels": [{"charges": "+1/0", "above_valence_edge_in_hse06_ev": 1.51, "below_conduction_edge_in_hse06_ev": 3.28, "above_valence_edge_in_r2scan_ev": 0.64}, {"charges": "0/−1", "above_valence_edge_in_hse06_ev": 2.32, "below_conduction_edge_in_hse06_ev": 2.47, "above_valence_edge_in_r2scan_ev": 1.35}, {"charges": "−1/−2", "above_valence_edge_in_hse06_ev": 1.38, "below_conduction_edge_in_hse06_ev": 3.42, "above_valence_edge_in_r2scan_ev": 0.76}, {"charges": "0/−2", "above_valence_edge_in_hse06_ev": 1.85, "below_conduction_edge_in_hse06_ev": 2.95, "above_valence_edge_in_r2scan_ev": 1.06}], "vertical_levels": [{"from_charge": "+1", "to_charge": "0", "above_valence_edge_in_hse06_ev": 3.31, "below_conduction_edge_in_hse06_ev": 1.48}, {"from_charge": "0", "to_charge": "+1", "above_valence_edge_in_hse06_ev": -0.13, "below_conduction_edge_in_hse06_ev": 4.93, "notes_on_hse06": ["Here it lies within the valence band."]}, {"from_charge": "−1", "to_charge": "−2", "above_valence_edge_in_hse06_ev": 3.05, "below_conduction_edge_in_hse06_ev": 1.74}, {"from_charge": "−2", "to_charge": "−1", "above_valence_edge_in_hse06_ev": 0.01, "below_conduction_edge_in_hse06_ev": 4.79}], "u_by_charge_in_hse06_ev": {"0": 0.81, "−1": -0.95}, "states_in_hse06": [{"charge": "+1", "unpaired_electrons": 1, "carriers": "on or beside the defect", "lowest_of_the_charges_tried_at_fermi_levels": "below 1.51 eV", "formation_energy_in_hse06_ev": -1.46, "formation_energy_in_r2scan_ev": -0.69, "correction_included_in_hse06_ev": 0.15, "bonds_of_the_added_O": "O at 1.31, Sr at 2.54, Sr at 2.55 Å", "O_atoms_that_moved_over_1.2_angstrom_and_may_have_moved_the_defect": 1, "new_bonds_between_anions": ["O44–O106 at 1.31 Å"], "atoms_with_most_spin": [{"atom": "O106", "spin": 0.53}, {"atom": "O44", "spin": 0.43, "from_the_added_atom_angstrom": 1.3, "bonds": "O at 1.31, Ti at 2.32, Sr at 2.48, Sr at 2.75 Å"}], "unpaired_electrons_tried_in_either_method": [1, 3], "starts": {"HSE06": 1, "r²SCAN": 23}, "largest_force_ev_per_angstrom": 0.032, "relaxed_positions_of_atoms_that_moved_over_0.15_angstrom": {"O2": [3.52, 0.73, 3.48], "O3": [3.19, 3.31, 8.85], "O4": [3.93, 2.54, 1.55], "O11": [10.17, 10.46, 2.61], "O19": [10.32, 6.12, 9.99], "O25": [1.21, 10.97, 2.22], "O28": [3.55, 7.34, 7.6], "O31": [1.48, 2.56, 2.81], "O35": [9.15, 6.98, 1.86], "O39": [6.57, 4.17, 1.68], "O44": [10.44, 8.91, -0.19], "O51": [10.9, 9.67, 8.37], "O52": [8.61, 7.99, 9.19], "O58": [10.18, 1.33, 10.48], "Sr64": [2.81, 4.57, 2.61], "Sr78": [11.3, 11.11, 0.54], "Ti86": [7.49, 6.43, 9.16], "Ti88": [10.58, 7.73, 8.85], "Ti98": [3.48, 3.08, -0.17], "Ti103": [9.38, 5.8, 0.37], "Ti104": [2.44, 1.27, 2.12], "O106": [11.35, 8.56, 0.68]}}, {"charge": "0", "unpaired_electrons": 0, "carriers": "on or beside the defect", "lowest_of_the_charges_tried_at_fermi_levels": "above 1.51 eV and below 1.85 eV", "formation_energy_in_hse06_ev": 0.05, "formation_energy_in_r2scan_ev": -0.05, "bonds_of_the_added_O": "O at 1.46, Ti at 2.33, Sr at 2.43, Sr at 2.48 Å", "O_atoms_that_moved_over_1.2_angstrom_and_may_have_moved_the_defect": 1, "new_bonds_between_anions": ["O44–O106 at 1.46 Å"], "other_minima": [{"uncorrected_energy_over_this_in_hse06_ev": 0.23, "unpaired_electrons": 0}], "unpaired_electrons_tried_in_either_method": [0, 2], "starts": {"HSE06": 3, "r²SCAN": 23}, "largest_force_ev_per_angstrom": 0.021, "relaxed_positions_of_atoms_that_moved_over_0.15_angstrom": {"O7": [1.56, 6.51, 5.26], "O11": [10.1, 10.43, 2.62], "O15": [1.1, 6.32, 2.37], "O19": [9.71, 5.94, 9.62], "O28": [3.51, 7.3, 7.63], "O39": [6.51, 4.11, 1.72], "O43": [0.86, 7.48, 8.86], "O44": [10.24, 8.21, 0.01], "Sr64": [2.8, 4.51, 2.66], "Sr84": [1.15, 6.57, -0.15], "Ti103": [9.31, 5.85, 0.31], "O106": [11.24, 8.24, 1.08]}}, {"charge": "−1", "unpaired_electrons": 1, "carriers": "on or beside the defect", "formation_energy_in_hse06_ev": 2.38, "formation_energy_in_r2scan_ev": 1.3, "correction_included_in_hse06_ev": 0.03, "bonds_of_the_added_O": "Ti at 1.91, Ti at 2.04, Ti at 2.41, Sr at 2.64, Sr at 3.03 Å", "O_atoms_that_moved_over_1.2_angstrom_and_may_have_moved_the_defect": 2, "atoms_with_most_spin": [{"atom": "O1", "spin": 0.8, "from_the_added_atom_angstrom": 2.6, "bonds": "Ti at 2.01, Sr at 2.54, Sr at 2.60 Å"}, {"atom": "O25", "spin": 0.17, "from_the_added_atom_angstrom": 3.8, "bonds": "Ti at 1.89, Ti at 1.96, Sr at 2.68 Å"}], "unpaired_electrons_tried_in_either_method": [1], "starts": {"HSE06": 3, "r²SCAN": 24}, "largest_force_ev_per_angstrom": 0.023, "relaxed_positions_of_atoms_that_moved_over_0.15_angstrom": {"O1": [12.55, 8.88, 1.83], "O5": [3.52, 7.0, 3.32], "O7": [1.5, 6.53, 5.29], "O15": [1.0, 6.21, 2.46], "O25": [1.17, 11.05, 2.15], "O31": [1.5, 2.6, 2.8], "O43": [0.98, 7.5, 8.84], "O47": [1.81, 9.13, 4.13], "O54": [9.94, 2.24, 2.06], "Sr64": [2.83, 4.63, 2.65], "Sr68": [6.44, 6.35, 2.4], "Sr70": [0.31, 8.56, 6.09], "Sr77": [3.81, 9.47, 2.74], "Sr84": [1.12, 6.87, -0.02], "Ti102": [1.78, 7.32, 3.75], "Ti104": [2.44, 1.3, 2.09], "O106": [11.09, 8.06, 3.86]}}, {"charge": "−2", "unpaired_electrons": 0, "lowest_of_the_charges_tried_at_fermi_levels": "above 1.85 eV", "formation_energy_in_hse06_ev": 3.76, "formation_energy_in_r2scan_ev": 2.06, "correction_included_in_hse06_ev": 0.25, "bonds_of_the_added_O": "Ti at 1.87, Ti at 2.15, Ti at 2.52, Sr at 2.53, Sr at 2.82 Å", "O_atoms_that_moved_over_1.2_angstrom_and_may_have_moved_the_defect": 2, "unpaired_electrons_tried_in_either_method": [0, 2], "starts": {"HSE06": 3, "r²SCAN": 13}, "largest_force_ev_per_angstrom": 0.025, "relaxed_positions_of_atoms_that_moved_over_0.15_angstrom": {"O1": [12.23, 8.78, 1.82], "O2": [3.54, 0.73, 3.44], "O4": [4.05, 2.62, 1.62], "O5": [3.53, 6.99, 3.31], "O7": [1.58, 6.55, 5.36], "O15": [0.98, 6.09, 2.6], "O17": [10.17, 5.43, 4.08], "O25": [1.17, 11.18, 2.27], "O31": [1.54, 2.68, 2.81], "O36": [2.65, 4.27, 11.34], "O43": [0.99, 7.51, 8.86], "O44": [10.21, 7.91, -0.23], "O47": [1.78, 9.1, 4.06], "O54": [9.96, 2.27, 2.05], "O57": [10.96, 5.58, 1.06], "Sr64": [2.91, 4.64, 2.63], "Sr68": [6.48, 6.35, 2.41], "Sr70": [0.29, 8.6, 6.07], "Sr74": [0.35, 3.01, 11.65], "Sr77": [3.84, 9.49, 2.78], "Sr82": [13.14, 1.53, 5.14], "Sr84": [1.1, 6.96, 0.05], "Ti94": [11.8, 9.81, 3.21], "Ti102": [1.79, 7.26, 3.79], "Ti104": [2.4, 1.3, 2.12], "O106": [10.98, 8.0, 4.02]}}]}